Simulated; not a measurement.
{"formula": "Ca3Ag7Zn4", "space_group": "C2/m", "property": "orbital make-up of the electronic states", "method": {"name": "r²SCAN, with Löwdin's projections of the states", "program": "our DFT code", "known_error": "In our tests on 61 crystals, our DFT code and VASP agreed within 0.05 eV on a centre and 1 point on a share nine times in ten, but another choice of orbitals often changes a share by 10 to 60% of itself, and typically moves a centre by 0.1 eV, or by 0.3 for an early metal's d and 0.7 for a metal's p."}, "notes": ["Our DFT code projects the states on free atoms' orbitals, made orthogonal by Löwdin's method, and our own script averages over energy, so counts and shares are approximate.", "A shell's centre is the mean energy of the middle 80% of its filled states, over all its element's atoms, and its marks are the means around their 10% and 90% points. Its count includes its share of the bonds, so a formally empty shell has one too.", "In our tests against measurement (in arXiv:1505.05245 and arXiv:2007.11150), r²SCAN put the d states of Zn and Cd 1.6 to 3.2 eV too high.", "Energies are from the Fermi level, and states are counted down to −12 eV, or −17 for Zn 3d. A shell may have gaps between its marks, so its centre is a mean and needn't be a level. Weight in a distant band can pull a mark far out, and the centre too.", "Densities of states are of both spins, and are converged to about 5%, except beside narrow peaks and in dips. Those at the Fermi level are averaged over about 0.1 eV, so beside a steep edge they take in its tail.", "The empty d shell of Ca is projected on for the shares, and not for the counts.", "The d shell of Ca is wide enough to take in part of the neighbours' states, so its weight at the Fermi level can be too high."], "caution": "Some of these results are doubtful; see the notes after them.", "values": {"filled_shells": {"Ag 4d": {"electrons_per_atom": 9.9, "centre_eV": -5.09, "lower_mark_eV": -6.1, "upper_mark_eV": -4.2}, "Zn 3d": {"electrons_per_atom": 10.0, "centre_eV": -7.55, "lower_mark_eV": -7.7, "upper_mark_eV": -7.0}}, "states_at_the_fermi_level_per_eV_per_atom": 0.4, "mean_states_per_eV_per_atom_in_ranges_from_the_fermi_level": {"−1.5 to 0 eV": 0.33, "−0.3 to 0 eV": 0.4, "0 to 0.3 eV": 0.4, "0 to 1.5 eV": 0.45}, "shares_at_the_fermi_level_percent": {"Ca 3d": 27, "Ag 4d": 5, "the rest": 68}, "states_at_the_fermi_level_per_eV_per_atom_of_its_element": {"Ca 3d": 0.49, "Ag 4d": 0.037, "Zn 3d": 0.005}}, "structure": {"cell": {"a": 16.271, "b": 4.445, "c": 9.447, "beta": 124.86}, "sites": [["Ca", "2a", 0, 0, 0], ["Ca", "4i", 0.3103, 0, 0.3153], ["Ag", "2c", 0, 0, 0.5], ["Ag", "4i", 0.1368, 0, 0.4067], ["Ag", "4i", 0.3173, 0, 0.9634], ["Ag", "4i", 0.4996, 0, 0.2867], ["Zn", "4i", 0.1236, 0, 0.8409], ["Zn", "4i", 0.3292, 0, 0.6968]], "relaxed_in": "r²SCAN", "starting_structure": "a calculated one from the Alexandria database"}, "ground_state": {"method": "r²SCAN", "program": "our DFT code", "energy_above_hull_meV_per_atom": 16, "magnetic_order": "none"}, "notes_on_the_results": {"notes": ["Within 1.5 eV of the Fermi level the density of states, per eV and atom and averaged over about 0.1 eV, is highest (0.50) at +1.20 eV. Within 1.5 eV of the Fermi level it is lowest (0.29) at −1.35 eV.", "The rest of the states lies in shells that aren't named, such as most elements' outer s, or in no orbital, as between the atoms. At the Fermi level it is so large that the named shells are a poor description. Most metals' empty p shells aren't projected on, so their neighbours' counts and shares take in part of that weight."]}, "run_times": {"this_property": ["Our DFT code, r²SCAN single point with density of states, 2 runs (14 atoms, 9×9×9 k-mesh, 16×16×16 k-mesh for the density of states): 10 to 11 min each on 16 vCPUs (AMD EPYC).", "Of these, the runs added for the analysis of the shells (methods run: r²SCAN) used 2.8 vCPU-hours.", "Of these, the runs added for the analysis of the Fermi level (methods run: r²SCAN) used 2.8 vCPU-hours.", "A calculation may also rest on runs that weren't added for it."]}}